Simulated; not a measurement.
{"formula": "Ca2AsP", "space_group": "P3m1", "property": "band gap under pressure", "method": {"name": "r²SCAN+rVV10, from cells of slightly less and more volume with the shape and atoms relaxed, at 0 K", "program": "dft", "known_error": "In our tests of r²SCAN on nine mostly stiff crystals without moments, the gap's dE/d ln V was on average 1.0 eV from the measured one and its dE/dP 7 meV per GPa, though a soft crystal's error per GPa can be many times that."}, "caution": "Some of these results are doubtful; see the notes after them.", "values": {"gap_slope_with_pressure_meV_per_GPa": -5.7, "gap_slope_with_log_volume_eV": 0.3, "least_direct_gap_slope_with_log_volume_eV": -1.93, "hydrostatic_bulk_modulus_GPa": 52.4}, "structure": {"cell": {"a": 4.504, "c": 5.681}, "sites": [["Ca", "1a", 0, 0, 0], ["Ca", "1b", "1/3", "2/3", 0.4868], ["As", "1c", "2/3", "1/3", 0.7154], ["P", "1c", "2/3", "1/3", 0.2746]], "relaxed_in": "r²SCAN+rVV10", "starting_structure": "a calculated one from the Alexandria database"}, "ground_state": {"method": "r²SCAN+rVV10", "program": "dft", "energy_above_hull_meV_per_atom": 38, "band_gap_eV": 0.17, "magnetic_order": "none"}, "notes_on_the_results": {"notes": ["With 1% less and more volume (steps of 0.01 in ln V), and the shape and atoms relaxed, the pressure changes by +0.53 and −0.51 GPa, which is a bulk modulus of 52.4 GPa. Each 1% of volume changes a by 0.31% and c by 0.39%.", "The r²SCAN+rVV10 gap changes by −3 meV when squeezed and by +3 meV when stretched, so dE/d ln V is 0.30 eV and dE/dP is −5.7 meV per GPa.", "The least direct gap changes by +19 meV when squeezed and by −19 meV when stretched, so its dE/d ln V is −1.93 eV and its dE/dP is 36.8 meV per GPa.", "A slope of under 1 eV in the volume is within the method's error, so even its sign is unsure.", "The remaining notes are on the crystal's structure and ground state.", "Another structure of this formula, one from Alexandria in space group P-6m2, lies 21 meV per atom below the crystal.", "In r²SCAN+rVV10, a gap as narrow as this crystal's is often half the real one, or less."]}, "run_times": {"this_property": ["r²SCAN+rVV10 relaxation in a fixed cell, 5 runs (4 atoms, 448 k-points): from 6 s (1 step) to 13 s (4 steps) on 4 vCPUs, summing to 47 s.", "r²SCAN+rVV10 single point with band energies, 3 runs (4 atoms, 288 k-points, bands at 132 k-points): 6 to 8 s each on 4 vCPUs, summing to 21 s.", "Together these used 4.5 vCPU-minutes."]}}